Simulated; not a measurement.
{"formula": "BiMn2O5", "space_group": "Pbam", "property": "the electronic and static permittivities, Born charges and optical vibrations at Γ", "method": {"name": "the dielectric response, starting from the crystal as relaxed in r²SCAN0", "program": "our DFT code", "run_in": "r²SCAN, with HSE06's ε∞", "as_run": ["A magnet's response isn't set up here in r²SCAN0, so the crystal was relaxed again in r²SCAN. Its cell is then 0.9% larger, and its gap on the k-mesh is 1.64 eV."], "in_general": "Perturbation theory gives the electronic permittivity and, except in most magnets, the Born charges. Where it can't take the ground state's functional, another stands in. Harmonic vibrations give the ions' part. Against measurements, r²SCAN's electronic permittivity was typically 5% off (HSE06's 2%), at worst 31% high or 66% low, and the top frequency 3%. Across 120 crystals, r²SCAN's static permittivity was typically 4% off below 20, and 21% above. Our DFT code gives the electrons' response and force constants. A repeat uses VASP. Our own scripts take slopes where runs give only forces or Berry phases, impose symmetry and sum rules, find the modes, and apply Gonze and Lee's formulas."}, "notes": ["A magnet's response isn't set up here in r²SCAN0, so the crystal was relaxed again in r²SCAN. Its cell is then 0.9% larger, and its gap on the k-mesh is 1.64 eV."], "caution": "Some of these results are doubtful; see the notes after them.", "structure": {"cell": {"a": 7.555, "b": 8.483, "c": 5.714}, "sites": [["Bi", "4g", 0.1626, 0.336, 0], ["Mn", "4e", 0, 0, 0.2601], ["Mn", "4h", 0.0919, 0.6498, 0.5], ["O", "4f", 0, 0.5, 0.2861], ["O", "4g", 0.1522, 0.0552, 0], ["O", "4h", 0.1413, 0.0744, 0.5], ["O", "8i", 0.1138, 0.8024, 0.2544]], "relaxed_in": "r²SCAN0", "starting_structure": "a measured one from the Crystallography Open Database"}, "values": {"electronic_permittivity": "6.34 (in HSE06, on the structure from r²SCAN)", "static_permittivity": 26.1, "refractive_index": "2.517 (in HSE06, on the structure from r²SCAN)", "birefringence": "0.261 (in HSE06, on the structure from r²SCAN)", "lowest_optical_vibration_at_Γ_in_cm⁻¹": "70 (in r²SCAN)", "highest_vibration_at_Γ_without_the_longitudinal_shift_in_cm⁻¹": "677 (in r²SCAN)", "highest_vibration_at_Γ_with_the_longitudinal_shift_in_cm⁻¹": 713}, "notes_on_the_results": {"notes": ["Our DFT code calculated the vibrations at Γ and the Born charges in r²SCAN, from the forces and the Berry phases with atoms moved, for the relaxed crystal, in its magnetic order and averaged over that order's domains. Perturbation theory here doesn't take that functional with spin, so the electronic permittivity is HSE06's, on the same structure. The field's k-mesh was a little too coarse. So the response is corrected by half of the change that PBEsol+U shows from that mesh to a converged one, since HSE06's electronic permittivity changed by about that share in our tests. Uncorrected, its mean is 6.23. In our tests HSE06's electronic permittivity was 5% below the measured one in MnO, and 7 to 25% below PBEsol+U's in four oxides.", "Electronic permittivity ε∞, with the ions held: 5.51 along a, 6.70 along b and 6.80 along c, with a mean of 6.34. Well below the gap and above the vibrations, the mean gives a refractive index of 2.517, and the birefringence is 0.261.", "Born charges in e, as means over directions, with their range over an element's sites: Bi +5.08, Mn +3.48 to +4.36, O −2.77 to −2.24.", "Static permittivity, with the ions free and the cell held: 25.8 along a, 31.1 along b and 21.4 along c, with a mean of 26.1. Of the 19.8 that the ions add to the mean, 3.45 comes from the vibration at 99 cm⁻¹ (kinetic energy 49% Bi, 31% Mn and 21% O), 2.82 from that at 79 cm⁻¹ (75% Bi and 17% Mn) and 2.22 from that at 399 cm⁻¹ (72% O and 28% Mn). The lowest vibration that adds 0.1 or more is at 70 cm⁻¹ (66% Bi, 17% O and 16% Mn), and adds 1.40. The polar vibrations' mean frequency, weighted by what each adds and taken over inverse squares, is 121 cm⁻¹.", "Optical vibrations at Γ, without the longitudinal shift, run from 70 to 677 cm⁻¹, and number 93. The lowest one's kinetic energy is 66% Bi, 17% O and 16% Mn, and the highest one's 94% O. With the field that a long polar wave brings, the highest frequency in any direction is 713 cm⁻¹, and that vibration's kinetic energy is 75% O and 24% Mn.", "For comparison, the crystal was relaxed again and calculated wholly in PBEsol, with a U of 3.9 eV on Mn. Its volume there is 0.6% larger. That gives a mean electronic permittivity of 7.78 and a static one of 25.0, with the lowest vibration at 67 cm⁻¹."], "on_the_method": {"caveats": ["Our DFT code calculated the vibrations at Γ and the Born charges in r²SCAN, from the forces and the Berry phases with atoms moved, for the relaxed crystal, in its magnetic order and averaged over that order's domains. Perturbation theory here doesn't take that functional with spin, so the electronic permittivity is HSE06's, on the same structure. The field's k-mesh was a little too coarse. So the response is corrected by half of the change that PBEsol+U shows from that mesh to a converged one, since HSE06's electronic permittivity changed by about that share in our tests. Uncorrected, its mean is 6.23. In our tests HSE06's electronic permittivity was 5% below the measured one in MnO, and 7 to 25% below PBEsol+U's in four oxides."]}}, "run_times": {"this_calculation": ["Our DFT code, r²SCAN single point, 2 runs (64 atoms, spin-polarised): 53 s (75 k-points) and 62 s (16 k-points) on 16 vCPUs (AMD EPYC).", "Our DFT code, r²SCAN relaxation (64 atoms, 16 k-points, spin-polarised, 7 steps): 53 s on 16 vCPUs (Intel Xeon).", "Our DFT code, r²SCAN single point with band energies, 3 runs (64 atoms, 75 k-points, spin-polarised): from 1.9 min (bands at 28 k-points) to 2.6 min (bands at 59 k-points) on 16 vCPUs (AMD EPYC), summing to 7.0 min.", "Our DFT code, r²SCAN finite-difference Γ-point phonons with their ground state (64 atoms, 24 k-points, spin-polarised): 3.2 h on 16 vCPUs (Intel Xeon).", "Our DFT code, r²SCAN single point with Berry-phase polarisation, 57 runs (64 atoms, 36 k-points, spin-polarised): 6.2 to 36 min each on 16 vCPUs, summing to 15 h.", "Our DFT code, HSE06 single point (64 atoms, 8 k-points, spin-polarised): 2.8 min on 16 vCPUs (AMD EPYC).", "Our DFT code, HSE06 DFPT permittivity and Born charges with their ground state (64 atoms, 8 k-points, spin-polarised): 2.0 h on 32 vCPUs (AMD EPYC).", "Our DFT code, PBEsol+U single point, 4 runs (64 atoms, spin-polarised): from 21 s (16 k-points) to 54 s (75 k-points) on 16 vCPUs (AMD EPYC), summing to 2.5 min.", "Our DFT code, PBEsol+U search for the lowest filling of the orbitals (64 atoms, 4 k-points, spin-polarised, light settings): 1.8 min on 4 vCPUs (Intel Xeon).", "Our DFT code, PBEsol+U single point with band energies, 6 runs (64 atoms, 75 k-points, spin-polarised): from 85 s (bands at 26 k-points) to 5.8 min (bands at 62 k-points) on 16 vCPUs, summing to 20 min.", "Our DFT code, PBEsol+U DFPT permittivity and Born charges with their ground state (64 atoms, 8 k-points, spin-polarised): 21 min on 16 vCPUs (Intel Xeon).", "Our DFT code, PBEsol+U DFPT permittivity and Born charges with their ground state (64 atoms, 24 k-points, 192-point k-mesh for the field's response in a reduced basis, spin-polarised): 15 min on 32 vCPUs (AMD EPYC).", "Our DFT code, PBEsol+U relaxation (64 atoms, 16 k-points, spin-polarised, 6 steps): 31 s on 16 vCPUs (AMD EPYC).", "Our DFT code, PBEsol+U DFPT Γ-point phonons, permittivity and Born charges with their ground state (64 atoms, 24 k-points, 192-point k-mesh for the field's response in a reduced basis, spin-polarised): 3.5 h on 32 vCPUs (AMD EPYC).", "Together these used 484 vCPU-hours."]}}